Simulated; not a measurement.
{"material": "amorphous SiO₂/largely crystalline HfO₂ with an oxide layer of 50% Be and 50% Ce", "family": "dipole layers between amorphous silica and largely crystalline hafnia", "design": {"dopant": "Be", "codopant": "Ce", "share": 50}, "added_cations_1e14_per_cm2": {"Be": 3.63, "Ce": 3.63}, "method": "Learned potentials made this structure. NEP89 quenched the two films, and PET-MAD relaxed them, and then, with every mass set to 25 u, melted the middle of the stack at 5000 K, held it at 3200 K for 4.5 ps, cooled it to 1400 K in 9 ps and then to 100 K, and relaxed it. r²SCAN at 500 eV (PAW, Γ point, dipole correction) then relaxed it for up to 12 steps, towards 0.12 eV/Å. Atoms tagged 0 stayed where the potentials put them, and those tagged 2 moved as one body. The undoped stacks' and crystalline oxides' values were calculated beforehand in the DFT code, with the same PAW files. A threshold shift is the vacuum step of a blank, which is the same stack with a layer of HfO₂, less this stack's.", "check_against_measurements": "This method missed its check: for six elements, differences between mean shifts were 0.32 V off, where 0.25 was allowed and predicting no change gives 0.44. That supports a large change's direction, and not its size. The other quantities are unchecked. No measured shift was compared for Be. No measured shift was compared for Ce.", "limits": "There is no silicon channel, gate metal or fixed charge, and the layer was put at the interface by hand. The potentials have no explicit long-range electrostatics. PET-MAD's energies favour large dipoles more than r²SCAN's do, so it probably exaggerates differences between layers. The slab's free faces can set its gap. The melt's height is fixed by an assumed volume for each oxide, which the added thickness mostly repeats.", "note": "This is one small glass. Its step scatters from glass to glass by 0.6 to 1.2 V, depending on the layer, so only the mean of many is a prediction. A state's shares are as the DFT code divides it among the atoms, and another division would give other shares.", "zero_of_the_shifts": "The blank only adds HfO₂ to HfO₂, which should shift nothing, yet its vacuum step lies 0.26 ± 0.05 V from that of the stack with no layer, for an unknown cause. So the zero of these shifts is unsure by about that much, and those from the blank were mostly more negative than the measured ones.", "threshold_shift_of_all_cells_V": {"mean": -0.338, "standard_error": 0.061, "cells": 125, "mean_from_the_stack_with_no_layer": -0.088}, "r2SCAN": {"vacuum_step_hafnia_less_silica_eV": -1.538, "slab_gap_eV": 1.492, "highest_filled_state_shares": {"O": 0.9, "Si": 0.0, "Hf": 0.03, "Ce": 0.07, "Be": 0.0}, "lowest_empty_state_shares": {"O": 0.04, "Si": 0.0, "Hf": 0.0, "Ce": 0.96, "Be": 0.0}, "threshold_shift_V": 0.435, "largest_force_left_eV_per_angstrom": 0.059, "dopants": {"Be": {"effective_coordination_number": 2.92, "oxygen_bond_angstrom": 1.561, "share_of_its_oxygens_on_Si": 0.55, "share_of_its_oxygens_on_Hf": 0.55}, "Ce": {"effective_coordination_number": 5.18, "oxygen_bond_angstrom": 2.242, "share_of_its_oxygens_on_Si": 0.3, "share_of_its_oxygens_on_Hf": 0.6}}, "Si_O_Si_bridges": 43, "oxygens_on_one_Si": 10, "O_O_bonds": 0}, "structure_from_the_learned_potentials": {"cell_angstrom": [10.5, 10.5, 28.0], "elements": "O Si O Si O O Si Si O Si O Si O O O O Si O O O O Si Si O O O Si O O O O O Si O O O O Si O O O O Si O O Si Si Si O O O Si O O Si O O O O O O Si Si O O O O O Si Si Si Si O O O O O Hf O Hf O Hf O O O O Hf O O O Hf O O O Hf Hf O O O O O Hf O O O Hf O O O O O Hf Hf Hf Hf Hf Hf O O Hf O O O O Hf Hf O Hf O O Hf O Hf O O O O Hf Hf Hf O O O O Ce O O Be O Be O O Ce Be O Ce O O O Be O O O Ce", "tags": "11000111100000111010100001100110101010001001010000001100100111111111110012121112111122121221121111122122122212211212212221221212222211112212121111111111111111111111", "positions_angstrom": [[7.959, 5.378, 15.244], [6.91, 2.373, 11.008], [5.775, 4.204, 5.316], [0.482, 7.724, 5.959], [7.397, 4.171, 7.326], [2.915, 3.701, 9.727], [5.444, 10.445, 10.519], [6.448, 5.118, 15.769], [6.595, 3.555, 12.046], [7.151, 4.893, 5.879], [1.87, 5.605, 8.195], [2.647, 4.184, 8.205], [4.549, 8.046, 6.217], [10.038, 4.964, 7.191], [6.986, 2.656, 9.415], [6.776, 5.268, 10.225], [6.376, 6.661, 9.568], [0.224, 9.252, 5.415], [7.673, 7.638, 9.418], [6.677, 8.81, 7.33], [5.321, 9.49, 11.824], [1.114, 0.074, 5.868], [10.056, 5.0, 5.56], [2.691, 8.866, 8.12], [0.391, 0.531, 7.236], [1.686, 5.063, 11.572], [3.042, 4.172, 11.294], [0.072, 7.45, 7.535], [1.223, 1.496, 5.086], [10.33, 5.874, 9.745], [0.355, 1.225, 11.952], [8.544, 4.627, 5.055], [2.784, 9.325, 9.685], [0.797, 4.043, 5.079], [2.691, 0.083, 12.635], [3.434, 2.932, 5.37], [5.601, 1.407, 11.162], [5.918, 7.465, 6.848], [4.088, 4.281, 7.47], [10.306, 6.548, 5.077], [4.298, 7.75, 13.273], [8.363, 1.619, 7.421], [0.286, 5.98, 8.215], [10.177, 3.506, 10.838], [2.669, 10.062, 5.921], [6.095, 5.053, 11.714], [9.507, 0.617, 8.043], [7.537, 9.067, 8.676], [5.611, 6.534, 8.14], [2.092, 7.518, 5.907], [8.942, 9.605, 8.148], [4.738, 3.371, 6.273], [8.304, 1.707, 11.477], [9.887, 1.248, 9.478], [7.131, 2.637, 7.81], [1.788, 3.089, 7.333], [9.635, 5.708, 12.253], [5.706, 2.26, 7.044], [6.842, 6.506, 5.911], [3.48, 2.841, 17.093], [4.065, 10.353, 9.685], [9.823, 1.942, 10.928], [4.449, 8.086, 11.709], [4.46, 4.994, 11.49], [3.093, 2.874, 12.265], [3.107, 8.177, 10.805], [6.747, 10.126, 9.614], [1.456, 9.977, 10.361], [1.184, 10.308, 11.972], [0.078, 5.06, 11.159], [1.808, 2.898, 5.695], [3.081, 8.616, 6.555], [8.836, 7.962, 18.964], [1.942, 8.979, 22.941], [7.268, 8.111, 16.943], [5.443, 8.977, 22.937], [3.667, 0.161, 17.056], [7.24, 6.706, 18.773], [8.902, 5.471, 19.264], [3.694, 2.58, 22.503], [1.973, 0.157, 19.152], [3.676, 1.555, 18.647], [3.803, 5.226, 13.989], [4.406, 1.365, 13.905], [3.696, 4.049, 21.112], [7.195, 4.048, 21.121], [7.223, 1.434, 18.833], [1.952, 6.536, 22.885], [1.938, 5.411, 19.309], [0.192, 4.052, 21.124], [7.192, 2.575, 22.508], [1.933, 1.223, 15.009], [5.357, 0.168, 19.173], [8.942, 6.535, 22.892], [3.717, 6.782, 18.841], [0.21, 1.593, 18.806], [3.732, 8.152, 17.314], [5.25, 9.428, 15.356], [5.396, 5.368, 19.331], [1.946, 3.728, 22.933], [7.197, 1.323, 20.921], [0.011, 1.126, 15.458], [3.701, 6.578, 20.927], [0.185, 1.326, 20.926], [5.633, 2.71, 18.662], [5.446, 5.167, 21.409], [0.19, 9.298, 21.127], [7.196, 6.576, 20.93], [6.838, 6.111, 12.738], [3.691, 9.298, 21.12], [8.941, 3.727, 22.941], [3.387, 10.302, 14.753], [1.99, 4.176, 17.6], [3.694, 7.829, 22.514], [1.947, 9.238, 17.546], [0.192, 7.831, 22.52], [8.943, 5.168, 21.417], [0.166, 8.19, 17.303], [5.444, 1.284, 22.873], [7.193, 7.828, 22.517], [3.692, 1.323, 20.921], [8.566, 7.875, 13.579], [7.195, 9.295, 21.123], [5.444, 6.534, 22.886], [0.128, 6.762, 18.824], [0.191, 2.58, 22.511], [7.213, 0.151, 17.309], [5.444, 10.411, 21.404], [0.195, 6.578, 20.935], [8.941, 8.979, 22.945], [1.941, 10.415, 21.41], [5.44, 3.726, 22.934], [5.484, 9.359, 17.472], [8.998, 0.133, 19.242], [0.18, 0.217, 17.274], [8.822, 2.602, 18.47], [1.941, 1.288, 22.878], [8.941, 10.415, 21.411], [8.933, 9.343, 17.441], [1.946, 5.168, 21.411], [2.184, 8.835, 15.426], [8.939, 1.285, 22.884], [9.442, 9.876, 15.188], [3.509, 5.579, 17.267], [9.18, 4.065, 16.634], [5.688, 3.788, 15.365], [5.422, 7.302, 10.688], [5.782, 4.21, 18.395], [1.943, 7.895, 19.058], [8.473, 6.433, 12.841], [9.175, 2.538, 15.212], [1.946, 2.683, 19.111], [3.121, 6.595, 15.191], [3.572, 1.452, 12.575], [6.812, 4.973, 17.422], [6.556, 7.978, 14.366], [0.26, 5.415, 17.317], [0.487, 2.704, 17.037], [5.556, 6.475, 15.551], [9.693, 8.985, 13.869], [0.343, 9.311, 12.89], [1.991, 4.512, 15.529], [5.573, 7.898, 18.947], [3.627, 3.233, 14.831]]}, "structure_after_r2SCAN": {"cell_angstrom": [10.5, 10.5, 28.0], "elements": "O Si O Si O O Si Si O Si O Si O O O O Si O O O O Si Si O O O Si O O O O O Si O O O O Si O O O O Si O O Si Si Si O O O Si O O Si O O O O O O Si Si O O O O O Si Si Si Si O O O O O Hf O Hf O Hf O O O O Hf O O O Hf O O O Hf Hf O O O O O Hf O O O Hf O O O O O Hf Hf Hf Hf Hf Hf O O Hf O O O O Hf Hf O Hf O O Hf O Hf O O O O Hf Hf Hf O O O O Ce O O Be O Be O O Ce Be O Ce O O O Be O O O Ce", "tags": "11000111100000111010100001100110101010001001010000001100100111111111110012121112111122121221121111122122122212211212212221221212222211112212121111111111111111111111", "positions_angstrom": [[7.779, 5.291, 15.007], [6.891, 2.302, 10.996], [5.775, 4.204, 5.316], [0.482, 7.724, 5.959], [7.397, 4.171, 7.326], [2.846, 3.619, 9.695], [5.408, 10.401, 10.506], [6.276, 4.946, 15.532], [6.581, 3.503, 12.009], [7.151, 4.893, 5.879], [1.87, 5.605, 8.195], [2.647, 4.184, 8.205], [4.549, 8.046, 6.217], [10.038, 4.964, 7.191], [6.977, 2.622, 9.414], [6.781, 5.228, 10.168], [6.377, 6.64, 9.556], [0.224, 9.252, 5.415], [7.655, 7.643, 9.44], [6.677, 8.81, 7.33], [5.267, 9.406, 11.781], [1.114, 0.074, 5.868], [10.056, 5.0, 5.56], [2.691, 8.866, 8.12], [0.391, 0.531, 7.236], [1.653, 4.983, 11.558], [2.992, 4.076, 11.25], [0.072, 7.45, 7.535], [1.223, 1.496, 5.086], [10.316, 5.852, 9.744], [0.318, 1.192, 11.939], [8.544, 4.627, 5.055], [2.732, 9.32, 9.658], [0.797, 4.043, 5.079], [2.603, -0.061, 12.467], [3.434, 2.932, 5.37], [5.581, 1.349, 11.163], [5.918, 7.465, 6.848], [4.088, 4.281, 7.47], [10.306, 6.548, 5.077], [4.142, 7.666, 13.18], [8.363, 1.619, 7.421], [0.286, 5.98, 8.215], [10.125, 3.468, 10.802], [2.669, 10.062, 5.921], [6.045, 4.967, 11.617], [9.507, 0.617, 8.043], [7.537, 9.067, 8.676], [5.611, 6.534, 8.14], [2.092, 7.518, 5.907], [8.942, 9.605, 8.148], [4.738, 3.371, 6.273], [8.277, 1.636, 11.481], [9.873, 1.221, 9.482], [7.131, 2.637, 7.81], [1.788, 3.089, 7.333], [9.608, 5.604, 12.266], [5.706, 2.26, 7.044], [6.842, 6.506, 5.911], [3.307, 2.673, 16.864], [4.005, 10.357, 9.708], [9.782, 1.914, 10.921], [4.374, 8.022, 11.637], [4.428, 4.87, 11.362], [3.027, 2.733, 12.161], [3.046, 8.134, 10.729], [6.716, 10.108, 9.606], [1.351, 9.925, 10.255], [1.076, 10.239, 11.854], [0.046, 5.007, 11.137], [1.808, 2.898, 5.695], [3.081, 8.616, 6.555], [8.642, 7.759, 18.654], [1.734, 8.761, 22.64], [7.091, 7.91, 16.629], [5.235, 8.759, 22.636], [3.488, -0.02, 16.784], [7.066, 6.491, 18.501], [8.708, 5.262, 18.976], [3.485, 2.362, 22.202], [1.782, -0.047, 18.867], [3.473, 1.359, 18.384], [3.684, 5.027, 13.749], [4.306, 1.172, 13.762], [3.488, 3.831, 20.811], [6.987, 3.83, 20.82], [7.036, 1.238, 18.543], [1.743, 6.318, 22.585], [1.731, 5.204, 19.008], [-0.016, 3.834, 20.824], [6.984, 2.357, 22.207], [1.812, 1.029, 14.786], [5.158, -0.031, 18.9], [8.734, 6.317, 22.592], [3.523, 6.58, 18.551], [0.008, 1.39, 18.515], [3.549, 7.98, 17.069], [5.128, 9.256, 15.151], [5.174, 5.146, 19.028], [1.738, 3.51, 22.632], [6.989, 1.105, 20.621], [-0.107, 0.968, 15.169], [3.493, 6.36, 20.626], [-0.023, 1.108, 20.626], [5.455, 2.505, 18.378], [5.237, 4.949, 21.108], [-0.018, 9.08, 20.826], [6.988, 6.358, 20.63], [6.751, 6.031, 12.648], [3.483, 9.079, 20.82], [8.733, 3.509, 22.64], [3.283, 10.091, 14.558], [1.782, 3.98, 17.312], [3.486, 7.611, 22.213], [1.741, 9.037, 17.277], [-0.016, 7.613, 22.22], [8.735, 4.95, 21.116], [-0.025, 7.979, 16.998], [5.236, 1.066, 22.572], [6.985, 7.61, 22.216], [3.484, 1.105, 20.62], [8.48, 7.74, 13.444], [6.987, 9.077, 20.822], [5.236, 6.315, 22.586], [-0.074, 6.552, 18.525], [-0.017, 2.362, 22.21], [7.019, -0.058, 17.038], [5.236, 10.193, 21.103], [-0.013, 6.36, 20.634], [8.733, 8.761, 22.644], [1.733, 10.197, 21.109], [5.232, 3.508, 22.633], [5.289, 9.166, 17.247], [8.812, -0.067, 18.943], [0.021, 0.014, 16.995], [8.624, 2.39, 18.12], [1.733, 1.07, 22.577], [8.733, 10.197, 21.11], [8.767, 9.17, 17.152], [1.738, 4.95, 21.11], [2.014, 8.643, 15.166], [8.731, 1.067, 22.583], [9.236, 9.741, 14.982], [3.288, 5.396, 16.968], [9.0, 3.853, 16.281], [5.602, 3.572, 15.141], [5.365, 7.212, 10.664], [5.603, 3.999, 18.107], [1.734, 7.683, 18.763], [8.387, 6.292, 12.784], [9.094, 2.4, 14.807], [1.726, 2.481, 18.829], [2.913, 6.391, 14.915], [3.481, 1.294, 12.444], [6.655, 4.77, 17.166], [6.485, 7.806, 14.289], [0.042, 5.2, 17.019], [0.3, 2.489, 16.72], [5.348, 6.273, 15.341], [9.547, 8.875, 13.692], [0.19, 9.246, 12.73], [1.804, 4.318, 15.242], [5.403, 7.682, 18.669], [3.506, 3.037, 14.624]]}, "run_times": ["melt and quench of 2 cells with the learned potential PET-MAD, 64 runs (164 atoms): 2,115 to 5,025 s each on 4 vCPUs (AMD EPYC, Intel Xeon).", "r²SCAN relaxation, 128 runs (164 atoms): 393 to 2,494 s each on 16 vCPUs (AMD EPYC, Intel Xeon).", "HSE06 single point, 4 runs (164 atoms): 397 to 763 s each on 16 vCPUs (AMD EPYC)."]}